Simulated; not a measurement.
{"formula": "TiFeRuSi", "space_group": "F-43m", "property": "point defect", "of": {"defect": "interstitial H"}, "method": {"name": "r²SCAN supercell at one k-point, searched from several starting structures in PBEsol, corrected for its size, and set against HSE06's band edges", "program": "VASP 6.6.1, with our DFT code for the band edges and the permittivity, and pydefect 0.10.1 for the correction", "known_error": "Hydrogen's levels were 0.07 eV from measured ones on average in eight semiconductors; formation energies were 0.5 eV off for Schottky and Frenkel pairs, nearly all in halides, and a like calculation of neutral oxygen vacancies was 0.8 eV off."}, "notes": ["This method can miss carriers that trap themselves on low-spin Co in its oxides, so it may miss one on Fe and Ru here, and a shallow level may in truth be deep.", "H₂ is taken as no richer than at 1000 K and 1 bar, and all else is at 0 K.", "Only its likeliest places were calculated, so a lower one may have been missed. Only the nearest neighbours are listed, so longer bonds may be left out. HSE06 may make the gap of a non-magnetic compound of Fe far too wide, as it does pyrite's by over 1 eV, so levels may lie nearer one edge or both than is given. The edges' error also passes into the formation energies of charged states, and of those with a shallow or localised carrier.", "The remaining notes are on the crystal's structure and ground state.", "r²SCAN puts the magnetic metals Cr, Fe and Co too low in energy beside many of their compounds, so one that has been made can seem unstable, most of all where that element is among its competing phases.", "In an intermetallic compound, boride, carbide or silicide of a transition metal, the gap in r²SCAN can be too wide as well as too narrow."], "structure": {"cell": {"a": 5.821}, "sites": [["Ti", "4a", 0, 0, 0], ["Fe", "4c", 0.25, 0.25, 0.25], ["Ru", "4d", 0.75, 0.75, 0.75], ["Si", "4b", 0.5, 0.5, 0.5]], "relaxed_in": "r²SCAN", "starting_structure": "a calculated one from the Open Quantum Materials Database"}, "values": {"host_band_gap_eV": 1.37, "stable_charges": [1, 0], "transition_levels": [{"charges": "+1/0", "above_valence_band_eV": 1.37, "below_conduction_band_eV": 0.0, "kind": "shallow donor"}], "formation_energy_with_fermi_level_at_valence_band_top_eV": {"+1": 1.46, "0": 2.83}, "formation_energy_with_fermi_level_in_mid_gap_eV": 2.15, "growth_for_these_energies": {"favours_the_defect": "most", "chemical_potentials_from_elements_at_0_K_eV": {"H": -0.71}, "in_equilibrium_with": ["H₂ gas at 1000 K and 1 bar"]}}, "ground_state": {"method": "r²SCAN", "program": "our DFT code", "energy_above_hull_meV_per_atom": 39, "magnetic_order": "none"}, "notes_on_the_results": {"notes": ["Charges from +1 to −1 were calculated, in a supercell of 64 atoms whose images lie 10.1 Å apart. There, at one mean-value k-point, away from Γ, VASP relaxed 13 defect structures with PBEsol, and then, with r²SCAN, the best at each charge that the defect held. A relaxation stops, often at its first step in the second functional, once it is predicted to gain under 4 meV more in the first or 8 meV in the second, and that gain is counted. One that runs out of steps may have up to 50 meV left. The size correction (after Kumagai and Oba) uses a static permittivity of 52.", "Aligned by the mean electrostatic potential, HSE06's valence-band top lies 0.40 eV below r²SCAN's, and its conduction-band bottom 0.37 eV above r²SCAN's, whose gap is 0.61 eV with the supercell's settings. Unless it is said below, a deep level stays put while those edges move, so its depth changes by that edge's shift.", "The level (+1/0) is shallow: no deeper state of its electron was found by a search that began in PBEsol, and a hydrogen-like model with a calculated band mass of 0.6 free-electron masses binds it by under 0.01 eV.", "At a charge of +1, it has 1 Fe at 1.55 Å, 1 Ru at 1.70 Å and 1 Si at 1.78 Å."]}, "run_times": {"this_property": ["Our DFT code, r²SCAN single point (4 atoms, 6×6×6 k-mesh): 5 s on 4 vCPUs (AMD EPYC).", "Our DFT code, HSE06 single point with band energies (4 atoms, 7×7×7 k-mesh, bands at 2 k-points): 20 s on 16 vCPUs (AMD EPYC).", "Our DFT code, r²SCAN single point with band energies (4 atoms, 7×7×7 k-mesh, bands at 4 k-points): 5 s on 4 vCPUs (AMD EPYC).", "Our DFT code, r²SCAN DFPT Γ-point phonons, permittivity and Born charges with their ground state (4 atoms, 9×9×9 k-mesh, further k-points of its own for the field's response): 31 s on 4 vCPUs (AMD EPYC).", "pydefect, finite-size charge corrections, 13 runs: 2 to 3 s each on 4 vCPUs (AMD EPYC), summing to 30 s.", "Its runs, timed or not, include those on the perfect crystal, and any on an element, but not those behind its hull of competing phases."]}}